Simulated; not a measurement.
{"series": "recombinative desorption, as the crystal changes (reaction: H* + H* → H₂(g); face: (001)-2×1; cover of the other sites: none; strain: that of growth on Si; at neighbouring atoms of two dimers in one row (Si–H and Si–H))", "what_changes": "the crystal", "about": "These values are gathered from the members' own records, and the series may have further members that aren't given here. A pair of members is compared in the methods that have both. The methods disagree on it if two put it in opposite orders, each by more than any stated margin, and it's otherwise too close to tell if one is within that margin. Signs are counted likewise. A percentage is null where the mean size is within the margin. Agreement between methods doesn't show that they're right.", "quantities": [{"quantity": "the barrier from the lowest earlier minimum on the surface to the saddle, in eV", "methods_and_checks": ["Plane-wave PAW DFT on slabs in the DFT code, with no zero-point terms. A learned potential proposed the structures, r²SCAN+rVV10 converged them, and any other method is a single point on those. This sort of step missed our check against measurements. Against 6 measured barriers to the desorption of H₂ from Si, Ge and diamond, and of HCl and HBr from Ge, with zero-point terms added and the lowest of our mechanisms for each, r²SCAN+rVV10 was off by 0.33 eV on average (15% of their mean size), and too high in 4. On the same structures the error was 0.34 eV (15%) in HSE06-D3(BJ), 0.43 eV (19%) in rev-vdW-DF2, 0.49 eV (21%) in RPBE. Of 8 differences over 0.3 eV between those cases, r²SCAN+rVV10 had the right sign in 8, and was off by 0.63 eV (39%) on average. Most of the references rest on desorption peaks with an assumed prefactor, and are uncertain by about 15%. The largest misses, on diamond, are each for one mechanism. RPBE has no dispersion term, so can put a state that dispersion binds, as it does a large adsorbed molecule, far too high. The methods' agreement is therefore also counted without it."], "members": [{"member": "Si", "note": "Its own record lists a doubt. In one of its states a bare dimer is flat, and the methods disagree on what that costs.", "r²SCAN+rVV10": 2.26, "HSE06-D3(BJ)": 2.23, "rev-vdW-DF2": 2.01, "RPBE": 2.06}, {"member": "Si₀.₂₅Ge₀.₇₅", "note": "Its own record lists a doubt.", "r²SCAN+rVV10": 1.97, "HSE06-D3(BJ)": 1.92, "rev-vdW-DF2": 1.74, "RPBE": 1.76}, {"member": "Si₀.₅Ge₀.₅", "note": "Its own record lists a doubt. The program warned of one of its states in HSE06-D3(BJ).", "r²SCAN+rVV10": 2.67, "HSE06-D3(BJ)": 2.77, "rev-vdW-DF2": 2.16, "RPBE": 2.16}, {"member": "Si₀.₇₅Ge₀.₂₅", "r²SCAN+rVV10": 1.97, "HSE06-D3(BJ)": 1.9, "rev-vdW-DF2": 1.75, "RPBE": 1.76}], "agreement": {"margin": 0.03, "all methods but RPBE": {"on_each_member's_sign": {"agree": 4, "disagree": 0}, "on_each_pair's_order": {"agree": 5, "disagree": 0, "too_close_to_tell": 1}}, "all methods": {"on_each_member's_sign": {"agree": 4, "disagree": 0}, "on_each_pair's_order": {"agree": 5, "disagree": 0, "too_close_to_tell": 1}}, "HSE06-D3(BJ) against r²SCAN+rVV10": {"on_each_member's_sign": {"agree": 4, "disagree": 0}, "on_each_pair's_order": {"agree": 5, "disagree": 0, "too_close_to_tell": 1}, "mean_difference": -0.0125, "mean_absolute_difference_as_percent_of_the_mean_size": 2.8, "mean_absolute_difference_in_changes_between_members_as_percent_of_their_mean_size": 22.2}, "rev-vdW-DF2 against r²SCAN+rVV10": {"on_each_member's_sign": {"agree": 4, "disagree": 0}, "on_each_pair's_order": {"agree": 5, "disagree": 0, "too_close_to_tell": 1}, "mean_difference": -0.302, "mean_absolute_difference_as_percent_of_the_mean_size": 13.6, "mean_absolute_difference_in_changes_between_members_as_percent_of_their_mean_size": 37.2}, "RPBE against r²SCAN+rVV10": {"on_each_member's_sign": {"agree": 4, "disagree": 0}, "on_each_pair's_order": {"agree": 5, "disagree": 0, "too_close_to_tell": 1}, "mean_difference": -0.282, "mean_absolute_difference_as_percent_of_the_mean_size": 12.7, "mean_absolute_difference_in_changes_between_members_as_percent_of_their_mean_size": 38.9}}}, {"quantity": "the largest rise on the whole way from the reactants to the products, any desorption included, in eV", "methods_and_checks": ["Plane-wave PAW DFT on slabs in the DFT code, with no zero-point terms. A learned potential proposed the structures, r²SCAN+rVV10 converged them, and any other method is a single point on those. This sort of step missed our check against measurements. Against 6 measured barriers to the desorption of H₂ from Si, Ge and diamond, and of HCl and HBr from Ge, with zero-point terms added and the lowest of our mechanisms for each, r²SCAN+rVV10 was off by 0.33 eV on average (15% of their mean size), and too high in 4. On the same structures the error was 0.34 eV (15%) in HSE06-D3(BJ), 0.43 eV (19%) in rev-vdW-DF2, 0.49 eV (21%) in RPBE. Of 8 differences over 0.3 eV between those cases, r²SCAN+rVV10 had the right sign in 8, and was off by 0.63 eV (39%) on average. Most of the references rest on desorption peaks with an assumed prefactor, and are uncertain by about 15%. The largest misses, on diamond, are each for one mechanism. RPBE has no dispersion term, so can put a state that dispersion binds, as it does a large adsorbed molecule, far too high. The methods' agreement is therefore also counted without it."], "members": [{"member": "Si", "note": "Its own record lists a doubt. In one of its states a bare dimer is flat, and the methods disagree on what that costs.", "r²SCAN+rVV10": 2.26, "HSE06-D3(BJ)": 2.23, "rev-vdW-DF2": 2.01, "RPBE": 2.06}, {"member": "Si₀.₂₅Ge₀.₇₅", "note": "Its own record lists a doubt.", "r²SCAN+rVV10": 1.97, "HSE06-D3(BJ)": 1.92, "rev-vdW-DF2": 1.74, "RPBE": 1.76}, {"member": "Si₀.₅Ge₀.₅", "note": "Its own record lists a doubt. The program warned of one of its states in HSE06-D3(BJ).", "r²SCAN+rVV10": 2.67, "HSE06-D3(BJ)": 2.77, "rev-vdW-DF2": 2.16, "RPBE": 2.16}, {"member": "Si₀.₇₅Ge₀.₂₅", "r²SCAN+rVV10": 1.97, "HSE06-D3(BJ)": 1.9, "rev-vdW-DF2": 1.75, "RPBE": 1.76}], "agreement": {"margin": 0.03, "all methods but RPBE": {"on_each_member's_sign": {"agree": 4, "disagree": 0}, "on_each_pair's_order": {"agree": 5, "disagree": 0, "too_close_to_tell": 1}}, "all methods": {"on_each_member's_sign": {"agree": 4, "disagree": 0}, "on_each_pair's_order": {"agree": 5, "disagree": 0, "too_close_to_tell": 1}}, "HSE06-D3(BJ) against r²SCAN+rVV10": {"on_each_member's_sign": {"agree": 4, "disagree": 0}, "on_each_pair's_order": {"agree": 5, "disagree": 0, "too_close_to_tell": 1}, "mean_difference": -0.0125, "mean_absolute_difference_as_percent_of_the_mean_size": 2.8, "mean_absolute_difference_in_changes_between_members_as_percent_of_their_mean_size": 22.2}, "rev-vdW-DF2 against r²SCAN+rVV10": {"on_each_member's_sign": {"agree": 4, "disagree": 0}, "on_each_pair's_order": {"agree": 5, "disagree": 0, "too_close_to_tell": 1}, "mean_difference": -0.302, "mean_absolute_difference_as_percent_of_the_mean_size": 13.6, "mean_absolute_difference_in_changes_between_members_as_percent_of_their_mean_size": 37.2}, "RPBE against r²SCAN+rVV10": {"on_each_member's_sign": {"agree": 4, "disagree": 0}, "on_each_pair's_order": {"agree": 5, "disagree": 0, "too_close_to_tell": 1}, "mean_difference": -0.282, "mean_absolute_difference_as_percent_of_the_mean_size": 12.7, "mean_absolute_difference_in_changes_between_members_as_percent_of_their_mean_size": 38.9}}}, {"quantity": "the reaction energy, in eV", "methods_and_checks": ["Plane-wave PAW DFT on slabs in the DFT code, with no zero-point terms. A learned potential proposed the structures, r²SCAN+rVV10 converged them, and any other method is a single point on those. This sort of step missed our check against measurements. Against 6 measured barriers to the desorption of H₂ from Si, Ge and diamond, and of HCl and HBr from Ge, with zero-point terms added and the lowest of our mechanisms for each, r²SCAN+rVV10 was off by 0.33 eV on average (15% of their mean size), and too high in 4. On the same structures the error was 0.34 eV (15%) in HSE06-D3(BJ), 0.43 eV (19%) in rev-vdW-DF2, 0.49 eV (21%) in RPBE. Of 8 differences over 0.3 eV between those cases, r²SCAN+rVV10 had the right sign in 8, and was off by 0.63 eV (39%) on average. Most of the references rest on desorption peaks with an assumed prefactor, and are uncertain by about 15%. The largest misses, on diamond, are each for one mechanism. RPBE has no dispersion term, so can put a state that dispersion binds, as it does a large adsorbed molecule, far too high. The methods' agreement is therefore also counted without it."], "members": [{"member": "Si", "note": "Its own record lists a doubt. In one of its states a bare dimer is flat, and the methods disagree on what that costs.", "r²SCAN+rVV10": 1.97, "HSE06-D3(BJ)": 1.86, "rev-vdW-DF2": 1.51, "RPBE": 1.38}, {"member": "Si₀.₂₅Ge₀.₇₅", "note": "Its own record lists a doubt.", "r²SCAN+rVV10": 1.76, "HSE06-D3(BJ)": 1.67, "rev-vdW-DF2": 1.46, "RPBE": 1.3}, {"member": "Si₀.₅Ge₀.₅", "note": "Its own record lists a doubt.", "r²SCAN+rVV10": 1.77, "HSE06-D3(BJ)": 1.7, "rev-vdW-DF2": 1.49, "RPBE": 1.31}, {"member": "Si₀.₇₅Ge₀.₂₅", "r²SCAN+rVV10": 1.78, "HSE06-D3(BJ)": 1.69, "rev-vdW-DF2": 1.51, "RPBE": 1.35}], "agreement": {"margin": 0.03, "all methods but RPBE": {"on_each_member's_sign": {"agree": 4, "disagree": 0}, "on_each_pair's_order": {"agree": 1, "disagree": 0, "too_close_to_tell": 5}}, "all methods": {"on_each_member's_sign": {"agree": 4, "disagree": 0}, "on_each_pair's_order": {"agree": 1, "disagree": 0, "too_close_to_tell": 5}}, "HSE06-D3(BJ) against r²SCAN+rVV10": {"on_each_member's_sign": {"agree": 4, "disagree": 0}, "on_each_pair's_order": {"agree": 3, "disagree": 0, "too_close_to_tell": 3}, "mean_difference": -0.09, "mean_absolute_difference_as_percent_of_the_mean_size": 4.9, "mean_absolute_difference_in_changes_between_members_as_percent_of_their_mean_size": 18.7}, "rev-vdW-DF2 against r²SCAN+rVV10": {"on_each_member's_sign": {"agree": 4, "disagree": 0}, "on_each_pair's_order": {"agree": 1, "disagree": 0, "too_close_to_tell": 5}, "mean_difference": -0.328, "mean_absolute_difference_as_percent_of_the_mean_size": 18.0, "mean_absolute_difference_in_changes_between_members_as_percent_of_their_mean_size": 92.2}, "RPBE against r²SCAN+rVV10": {"on_each_member's_sign": {"agree": 4, "disagree": 0}, "on_each_pair's_order": {"agree": 2, "disagree": 0, "too_close_to_tell": 4}, "mean_difference": -0.485, "mean_absolute_difference_as_percent_of_the_mean_size": 26.6, "mean_absolute_difference_in_changes_between_members_as_percent_of_their_mean_size": 75.0}}}]}